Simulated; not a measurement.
{"formula": "Ti3MnFe2", "space_group": "P4/mmm", "property": "surface energy and work function", "of": {"face": "(0 0 1)", "terminations": ["Mn, with Ti at 1.51 Å beneath it as cut", "Ti, with Fe at 1.49 Å, Ti at 2.95 Å and Fe at 4.40 Å beneath it as cut"]}, "method": {"name": "r²SCAN on a slab", "program": "dft", "known_error": "In our r²SCAN tests on four faces of Fe and Ni, work functions were 0.25 to 1.0 eV too low, and Fe's mean surface energy matched measurement; other magnets' are untested."}, "notes": ["The slab was started in the crystal's magnetic order, and no other was tried at the face.", "The surface stress is rough: in our test on one face of a metal, it went from 0.8 to 1.9 N/m with the mesh and the thickness.", "The moments are sizes, for each element's outermost atoms, however deep those lie. Each is within a sphere whose radius is about 0.4 of its atom's shortest bond, so a change in that bond at the face changes the value by that alone.", "The cut breaks 46.0 Ti–Mn (2.57 Å), 11.5 Mn–Fe (2.99 Å) and 11.5 Ti–Ti (3.01 Å) bonds per nm², for the two new faces together.", "The slab's two sides differ, so its energy and stress are their means, and any pair of numbers is in the order of the terminations.", "The slab is bare and stoichiometric. A learned potential (PET-OMat) chose its cut and starting positions, from which r²SCAN relaxed it, with its middle held. A reconstruction may have been missed, and no other thickness was tried.", "The remaining notes are on the crystal's structure and ground state.", "r²SCAN puts the magnetic metals Cr, Fe and Co too low in energy beside many of their compounds, so one that has been made can seem unstable, most of all where that element is among its competing phases.", "r²SCAN can give a metal moments that are too large, or that the real one lacks, and can choose the wrong order."], "values": {"mean_surface_energy_J_per_m2": 1.87, "work_function_eV": [3.55, 3.67], "mean_tensile_surface_stress_averaged_over_directions_N_per_m": -0.3, "outer_atoms_move_out_from_slab_middle_A": [{"Mn": 0.28}, {"Ti": -0.04}], "moment_within_spheres_of_topmost_atoms_μB": [{"Mn": 3.87, "Ti": 0.83, "Fe": 1.03}, {"Mn": 1.51, "Ti": 0.77, "Fe": 1.44}], "their_moment_within_spheres_in_the_crystal_μB": [{"Mn": 1.38, "Ti": 0.4, "Fe": 0.35}, {"Mn": 1.38, "Ti": 0.4, "Fe": 0.35}]}, "structure": {"cell": {"a": 2.95, "c": 8.902}, "sites": [["Ti", "1a", 0, 0, 0], ["Ti", "2g", 0, 0, 0.3309], ["Mn", "1d", 0.5, 0.5, 0.5], ["Fe", "2h", 0.5, 0.5, 0.1638]], "relaxed_in": "r²SCAN", "starting_structure": "a calculated one from the Alexandria database", "slab": {"atoms": 12, "thickness_A": 17.8, "surface_cell": {"a": 2.95, "b": 2.95, "gamma": 90.0}}}, "ground_state": {"method": "r²SCAN", "program": "dft", "energy_above_hull_meV_per_atom": 10, "magnetic_order": "ferromagnetic"}, "run_times": {"this_property": ["The learned potential PET-OMat, first guess at the structure, which DFT may not use (6 atoms): 10 s on 4 vCPUs (AMD EPYC).", "The learned potential PET-OMat, screening and relaxations of candidate slabs, 4 runs (at most 96 atoms): from 20 s (1 face) to 2.3 min (14 faces) on 16 vCPUs, summing to 3.7 min.", "r²SCAN relaxation in a fixed cell, 4 runs (spin-polarised, cell with vacuum): from 49 s (12 atoms, 169 k-points, 5 steps) to 2.6 min (48 atoms, 39 k-points, 8 steps) on 16 vCPUs, summing to 6.4 min.", "r²SCAN single point, 8 runs (spin-polarised): from 16 s (6 atoms, 2,888 k-points) to 2.9 min (48 atoms, 76 k-points, cell with vacuum) on 16 vCPUs, summing to 12 min.", "Together these used 5.9 vCPU-hours.", "These runs were for 4 cuts of its faces together."]}}